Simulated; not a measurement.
{"formula": "Ca2RhZn", "space_group": "P2_1/m", "property": "optical response and colour of a metal", "method": {"name": "r²SCAN", "program": "dft", "known_error": "In our tests on 21 metals, its reflectance near 633 nm missed the measured one by 4 percentage points in the median, but by 19 to 28 in copper, TiN and AuAl₂, and in an earlier test by 38 in VN."}, "notes": ["The spectrum is that of independent particles, without local fields or spin–orbit coupling. The free electrons' damping isn't calculated, but taken as 0.1 eV. The transitions between bands are smeared by 0.1 eV, and their lifetimes, which would smooth peaks and dips, are left out.", "A reflectance is a flat surface's at normal incidence, and the colour is that of its mirror reflection in daylight. They and ε are means over polarisations. The film is free-standing and has that mean ε, and the sunlight is AM1.5G. The sphere is far smaller than the wavelength, and a value for a range is a mean over photon energy. The dip is the lowest clear local minimum from 390 to 750 nm, and its place is only rough.", "The lowest plasmon is taken as the first energy at which ε₁ rises through zero with an ε₂ under 2, or under 5 if that zero is sharp. The strongest peak of energy loss can lie far higher. Over 8 eV ε₁ often grazes zero, so the plasmon can be many eV wide, and another zero could have counted. Its energy hasn't been tested against measurement."], "structure": {"cell": {"a": 5.877, "b": 4.175, "c": 8.292, "beta": 109.82}, "sites": [["Ca", "2e", 0.1924, 0.25, 0.4204], ["Ca", "2e", 0.7281, 0.25, 0.9377], ["Rh", "2e", 0.1675, 0.25, 0.7791], ["Zn", "2e", 0.6465, 0.25, 0.2812]], "relaxed_in": "r²SCAN", "starting_structure": "a calculated one from the Alexandria database"}, "values": {"unscreened_plasma_energy_of_free_electrons_eV": 3.61, "least_unscreened_plasma_energy_over_polarisations_eV": 2.65, "polarisation_of_plasmon_and_onset": "in the direction in which the crystal conducts best", "lowest_plasmon_eV": 8.07, "interband_onset_eV": null, "reflectance_percent": {"450 nm": 51, "550 nm": 52, "633 nm": 55, "650 nm": 56}, "permittivity_at_633_nm": {"ε1": -4.6, "ε2": 14}, "dip_in_reflectance": {"wavelength_nm": 390, "reflectance_percent": 50}, "interband_ε2": {"0.5 eV": 32, "0.75 eV": 34, "1 eV": 33, "1.25 eV": 22, "1.5 eV": 19, "2 eV": 13, "3 eV": 8.7, "5 eV": 2.6}, "plasmonic_quality_−ε1/ε2_at_633_nm": 0.34, "colour_CIELAB": {"L*": 78, "a*": 2, "b*": 1, "C*": 2}, "sunlight_absorbed_by_an_opaque_piece_percent": 43, "daylight_through_a_10_nm_film_percent": 34, "width_of_hyperbolic_range_eV": 0.0, "absorption_of_a_small_sphere_in_water_um2_per_um3": {"400 to 700 nm": 22, "700 to 1350 nm": 6.7}, "mean_interband_ε2_from_800_to_2500_nm": 28}, "ground_state": {"method": "r²SCAN", "program": "dft", "energy_above_hull_meV_per_atom": 0, "magnetic_order": "none"}, "notes_on_the_results": {"notes": ["The free electrons' plasma energy is 3.61 eV (4.4 along b, 3.6 at 48° from c and 2.7 at 28° from a). The plasmon is given for light polarised in the direction in which the crystal conducts best. That polarisation's ε₁ first rises through zero at 6.19 eV, but with an ε₂ of 2.2 that is too damped to count as a plasmon. With such a loss a zero counts only if its width is under a fifth of its energy, and this one's width is more than that energy. The lowest zero that is sharp, or has little loss, is the plasmon at 8.07 eV.", "Up to 8 eV, the mean ε₂ of the transitions between bands has a local peak of 2.9 at 6.7 eV. For light polarised in the direction in which the crystal conducts best, the ε₂ of the transitions between bands is already over 1 at 0.3 eV, the lowest energy that is looked at, so no onset is given. A clear window, in which it stays under 1 just above the plasmon, is looked for only where the plasmon lies under 5 eV.", "At 633 nm, by axis, ε is −11 + 15i along b, −2.9 + 14i at 7° from a and −0.33 + 12i nearly perpendicular to the ab plane. Depending on the polarisation, the reflectance runs from 46 to 66%, a contrast of 20 points.", "Between 0.5 and 5 eV, a small sphere of it in water absorbs with its most prominent peak at 4.52 eV, where its cross-section for each volume is 163 μm² per μm³ and ε is −3.4 + 2.1i for the polarisation that absorbs most. The sphere's plasmon needs ε₁ near −3.5 and a small ε₂.", "From 5.02 eV to 5.89 eV, ε₁ is negative for one polarisation and positive for another, and that is the widest of several such stretches. But to count as hyperbolic it has to be larger in size than ε₂ in both, and no such range is 0.05 eV wide. Within that stretch it comes nearest at 5.72 eV, where ε is −1.6 + 2.9i at 29° from a and 0.20 + 3.1i at 49° from c."]}, "run_times": {"this_property": ["r²SCAN single point with independent-particle optics (8 atoms, 324 k-points, 134 bands, k·p interpolation between the k-points): 2.5 min on 4 vCPUs (AMD EPYC)."]}}